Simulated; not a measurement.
{"formula": "InAl2Sb3", "space_group": "Cc", "property": "lattice thermal conductivity", "of": {"temperature_K": 600}, "method": {"name": "the phonons' Boltzmann equation with three-phonon, four-phonon and isotope scattering, and wave-like tunnelling between branches, on forces from r²SCAN+rVV10", "program": "The DFT code, phono3py 4.13 and FourPhonon 1.3, with our own scripts for the force constants", "known_error": "In our test of r²SCAN near 300 K on 44 crystals that are bonded in three dimensions, it lay typically 13% above single crystals' measured values and 50% above polycrystals', and one in ten was off by a factor of 2."}, "notes": ["In and Al are ordered here on sites with like surroundings, over which a real sample may mix them at random. The conductivity is the ordered model's. Scattering by disorder is left out, so the disordered alloy's may be several times lower, above all where it mixes unlike masses.", "The conductivity is a mean over directions, for the perfect lattice as it is at 0 K, whether or not that survives to this temperature.", "The force constants were fitted to the forces in 142 randomly displaced supercells, with Born charges found by perturbation theory with r²SCAN.", "The strongest bonds set the cubic forces' share, which says little of a loosely held atom.", "The carriers' medians are weighted by the heat that each mode carries, and that of the free path needn't be the product of the other two. These medians follow whichever modes still carry the heat, so more scattering can raise them.", "Branches are counted from the lowest at each wavevector.", "The phonons' mesh has 810 wavevectors, and a listed mode's share of the heat is that of all its equivalent wavevectors together. The modes nearest Γ also stand for the longer waves that the mesh misses, so their shares, and those of the lowest frequencies, depend on the mesh. The four-phonon rates are sampled at random, so the lifetime and share of a mode that is scattered mostly that way can be far off.", "Tunnelling between branches is in the conductivity, and is left out of the shares of the heat and of the medians.", "The grains' walls are taken to scatter every phonon. The values by axis within one grain have the bulk crystal's tunnelling.", "An element's sites are numbered in the order in which the structure lists them.", "Wavevectors q are in the reciprocal axes of the conventional cell.", "The values leave out spin–orbit coupling.", "The remaining notes are on the crystal's structure and ground state.", "The gap in r²SCAN+rVV10 is typically 20 to 30% too narrow, by our tests.", "With spin–orbit coupling a gap in r²SCAN+rVV10 is usually too narrow, so it needn't be nearer the real one than the gap without."], "values": {"conductivity_W_per_m_K": 6.8, "conductivity_by_axis_W_per_m_K": {"a": 7.1, "b": 6.5, "c": 6.6}, "principal_conductivities_W_per_m_K": [6.5, 6.5, 7.3], "isotopically_pure_conductivity_W_per_m_K": 6.8, "conductivity_in_100_nm_grains_W_per_m_K": 2.8, "conductivity_by_axis_within_one_100_nm_grain_W_per_m_K": {"a": 2.9, "b": 2.5, "c": 2.8}, "frequency_below_which_heat_is_carried_in_100_nm_grains_cm-1": {"50%": 47, "90%": 109}, "percent_of_heat_by_the_lowest_three_branches_in_100_nm_grains": 50, "lattice_thermal_diffusivity_mm2_per_s": 5.2, "isochoric_heat_capacity_MJ_per_m3_K": 1.32, "heat_carriers": {"median_free_path_nm": 270, "median_speed_km_per_s": 2.3, "median_lifetime_ps": 110, "percent_of_heat_capacity_that_carries_half_the_heat": 0.45}, "frequency_below_which_heat_is_carried_cm-1": {"50%": 30, "90%": 81}, "percent_of_heat_by_frequency_cm-1": {"0 to 20": 21, "20 to 40": 51, "40 to 60": 11, "60 to 80": 7, "80 to 100": 5, "100 to 120": 3, "over 120": 3}, "percent_of_heat_by_branch": {"1": 30, "2": 27, "3": 20, "4": 3, "5": 1, "6": 1, "7 to 36": 17}, "modes_that_carry_the_most_heat": [{"branch": 3, "at": "q = (0, 1/5, 0)", "equivalent_wavevectors": 2, "frequency_cm-1": 22, "speed_km_per_s": 4.3, "lifetime_ps": 220, "percent_of_heat": 3.2}, {"branch": 3, "at": "q = (1/9, 0, 0)", "equivalent_wavevectors": 2, "frequency_cm-1": 24, "speed_km_per_s": 4.5, "lifetime_ps": 190, "percent_of_heat": 2.8}, {"branch": 3, "at": "q = (0, 0, 1/9)", "equivalent_wavevectors": 2, "frequency_cm-1": 24, "speed_km_per_s": 4.5, "lifetime_ps": 170, "percent_of_heat": 2.6}, {"branch": 3, "at": "q = (1/9, 1/5, 0)", "equivalent_wavevectors": 4, "frequency_cm-1": 30, "speed_km_per_s": 4.1, "lifetime_ps": 120, "percent_of_heat": 2.5}, {"branch": 3, "at": "q = (0, 1/5, 1/9)", "equivalent_wavevectors": 4, "frequency_cm-1": 30, "speed_km_per_s": 4.1, "lifetime_ps": 120, "percent_of_heat": 2.5}, {"branch": 1, "at": "q = (1/9, 1/5, 0)", "equivalent_wavevectors": 4, "frequency_cm-1": 16, "speed_km_per_s": 2.5, "lifetime_ps": 270, "percent_of_heat": 2.2}, {"branch": 1, "at": "q = (0, 1/5, 1/9)", "equivalent_wavevectors": 4, "frequency_cm-1": 16, "speed_km_per_s": 2.5, "lifetime_ps": 250, "percent_of_heat": 2.0}, {"branch": 3, "at": "q = (1/9, 0, −1/9)", "equivalent_wavevectors": 2, "frequency_cm-1": 24, "speed_km_per_s": 3.9, "lifetime_ps": 150, "percent_of_heat": 1.8}], "heat_capacity_weighted_anharmonic_linewidth_percent_of_frequency": 1.2, "cubic_forces_at_classical_thermal_displacements_percent_of_harmonic": 25, "four_phonon_percent_of_heat_carrying_phonons_scattering": 22, "tunnelling_percent_of_conductivity": 2}, "structure": {"cell": {"a": 7.675, "b": 13.308, "c": 7.675, "beta": 109.31}, "sites": [["In", "4a", 0, 0.0856, 0], ["Al", "4a", 0.0003, 0.253, 0.5006], ["Al", "4a", 0.0006, 0.4171, 1.0001], ["Sb", "4a", 0.1111, 0.4177, 0.3686], ["Sb", "4a", 0.1311, 0.2583, 0.8701], ["Sb", "4a", 0.1344, 0.0909, 0.3869]], "relaxed_in": "r²SCAN+rVV10", "starting_structure": "a calculated one from the Alexandria database"}, "ground_state": {"method": "r²SCAN+rVV10", "program": "dft", "energy_above_hull_meV_per_atom": 1, "magnetic_order": "none"}, "notes_on_the_results": {"notes": ["The direction of the lowest principal value lies along b.", "The conductivity would be 33% higher without four-phonon scattering, and unchanged in the relaxation-time approximation.", "Our own correction for the longest sound waves, which phono3py's mesh samples poorly, gives 15% of the conductivity.", "Tunnelling isn't calculated again for the mean values without four-phonon scattering, with one isotope of each element and in grains, but is held at 0.12 W/(m K).", "By the fitted force constants, the lowest optical mode at Γ is 42 cm⁻¹, moving the atoms mostly along a, with 59% of its kinetic energy on Sb (31% on Sb1 and 15% on Sb2) and 36% on In; and the lowest mode of the waves that double the cell, at q = (0, 0, 1/2), is 36 cm⁻¹, with 63% of its kinetic energy on Sb (24% on Sb3 and 21% on Sb2) and 30% on In. Under 40 cm⁻¹ the fit can be off by tens of cm⁻¹, and can hide a weak instability.", "A separate calculation of its harmonic spectrum, by frozen waves, found no imaginary mode at its own wavevectors."]}, "run_times": {"this_property": ["Drawing of randomly displaced supercells: 1 s on 4 vCPUs (Intel Xeon).", "r²SCAN+rVV10 single point, 146 runs: from 8 s (36 atoms, 2×2×2 k-mesh) to 37 s (60 atoms, 2×2×2 k-mesh) on 16 vCPUs, summing to 40 min.", "r²SCAN DFPT permittivity and Born charges with their ground state (12 atoms, 4×4×4 k-mesh, 6×6×6 k-mesh for the density and further k-points of its own for the field's response): 3.2 min on 16 vCPUs (AMD EPYC).", "phono3py and FourPhonon, phonon Boltzmann transport with three-phonon scattering and randomly sampled four-phonon processes, after a fit of force constants to given forces (12 atoms, 810 three-phonon q-points): 8.2 min on 16 vCPUs (Intel Xeon).", "Together these used 14 vCPU-hours."]}}